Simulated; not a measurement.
{"material": "amorphous SiO₂/largely crystalline HfO₂ with an oxide layer of 75% Y and 25% Gd", "family": "dipole layers between amorphous silica and largely crystalline hafnia", "design": {"dopant": "Y", "codopant": "Gd", "share": 25}, "added_cations_1e14_per_cm2": {"Gd": 1.81, "Y": 5.44}, "method": "Learned potentials made this structure. NEP89 quenched the two films, and PET-MAD relaxed them, and then, with every mass set to 25 u, melted the middle of the stack at 5000 K, held it at 3200 K for 4.5 ps, cooled it to 1400 K in 9 ps and then to 100 K, and relaxed it. r²SCAN in VASP at 420 eV (PAW, Γ point, dipole correction) then relaxed it for up to 12 steps, towards 0.12 eV/Å. Atoms tagged 0 stayed where the potentials put them, and those tagged 2 moved as one body. A threshold shift is the vacuum step of a blank, which is the same stack with a layer of HfO₂, less this stack's. The learned potential is poor for open 4f shells, so it melted Y in place of Gd, and only the DFT relaxation tells the two apart. There Gd is trivalent, with its 4f electrons held in the core, so their levels are left out of the gap. Our DFT code has no PAW file of Eu, Gd or Yb with 4f in the core, so VASP calculated these cells. The undoped ones are our DFT code's.", "check_against_measurements": "This method missed its check: for six elements, differences between mean shifts were 0.32 V off, where 0.25 was allowed and predicting no change gives 0.44. That supports a large change's direction, and not its size. The other quantities are unchecked. Measured with Gd alone, in other stacks: about −0.35 V from a cap of unknown dose, though +0.11 V without the gate's silicon overlayer (Caraveo-Frescas et al., Applied Physics Letters, 2012). Measured with Y alone, in other stacks: −0.14 V for 0.1 nm of its oxide, and −0.22 V for 0.7 nm (Zheng et al., IEEE Transactions on Electron Devices, 2022).", "limits": "There is no silicon channel, gate metal or fixed charge, and the layer was put at the interface by hand. The potentials have no explicit long-range electrostatics. PET-MAD's energies favour large dipoles more than r²SCAN's do, so it probably exaggerates differences between layers. The slab's free faces can set its gap. The melt's height is fixed by an assumed volume for each oxide, which the added thickness mostly repeats.", "note": "This is one small glass. Its step scatters from glass to glass by 0.6 to 1.2 V, depending on the layer, so only the mean of many is a prediction. A state's shares are of its weight inside VASP's PAW spheres, and another division would give other shares.", "zero_of_the_shifts": "The blank only adds HfO₂ to HfO₂, which should shift nothing, yet its vacuum step lies 0.26 ± 0.05 V from that of the stack with no layer, for an unknown cause. So the zero of these shifts is unsure by about that much, and those from the blank were mostly more negative than the measured ones.", "threshold_shift_of_all_cells_V": {"mean": -0.417, "standard_error": 0.066, "cells": 128, "mean_from_the_stack_with_no_layer": -0.152}, "r2SCAN": {"vacuum_step_hafnia_less_silica_eV": -1.555, "slab_gap_eV": 3.88, "highest_filled_state_shares": {"Si": 0.0, "O": 0.9, "Hf": 0.01, "Y": 0.02, "Gd": 0.07}, "lowest_empty_state_shares": {"Si": 0.0, "O": 0.14, "Hf": 0.86, "Y": 0.0, "Gd": 0.0}, "threshold_shift_V": 0.047, "largest_force_left_eV_per_angstrom": 0.316, "dopants": {"Gd": {"effective_coordination_number": 5.1, "oxygen_bond_angstrom": 2.308, "share_of_its_oxygens_on_Si": 0.5, "share_of_its_oxygens_on_Hf": 0.33}, "Y": {"effective_coordination_number": 4.92, "oxygen_bond_angstrom": 2.229, "share_of_its_oxygens_on_Si": 0.38, "share_of_its_oxygens_on_Hf": 0.62}}, "Si_O_Si_bridges": 42, "oxygens_on_one_Si": 12, "O_O_bonds": 0}, "structure_from_the_learned_potentials": {"cell_angstrom": [10.5, 10.5, 29.0], "elements": "Si O O O O O O Si O Si O O Si O Si Si O O O O O O O Si O Si Si Si O Si O O Si O Si O O O Si Si O O O O O O Si Si O O O O O O Si Si O O O O O Si Si O O O O Si O Si O Si O Hf Hf O Hf Hf Hf O O Hf Hf O O Hf Hf O Hf O O O O O O O Hf O Hf Hf O O O Hf O O O O O O Hf O O Hf O O O Hf O O O Hf O O O Hf O Hf O O O O O O O Hf Hf O Hf Hf O O O O O Y Y O Y Y O O O Gd O Y O O O O O Y Gd O", "tags": "00010101010100010110011010101001110000010110100111100011001011001011111012222121222122121121212221111221221122111111122222211221112121211221211111111111111111111111", "positions_angstrom": [[4.192, 7.309, 6.203], [10.113, 2.678, 6.879], [5.676, 0.878, 5.081], [4.275, 4.693, 12.156], [7.445, 2.252, 6.587], [3.012, 9.361, 12.883], [2.158, 2.069, 6.358], [5.542, 10.058, 10.81], [2.629, 6.923, 5.976], [1.261, 2.337, 12.57], [1.363, 6.406, 8.304], [2.138, 7.432, 10.839], [7.486, 5.762, 8.538], [6.693, 7.176, 8.424], [5.198, 10.013, 5.9], [8.311, 0.317, 9.679], [8.448, 8.192, 6.337], [7.047, 5.298, 12.591], [8.937, 3.836, 11.66], [10.499, 6.681, 5.936], [5.989, 3.708, 5.213], [3.757, 3.381, 9.922], [10.297, 8.072, 9.911], [3.377, 1.341, 7.153], [8.43, 8.5, 11.89], [1.363, 6.176, 6.676], [9.82, 8.983, 11.194], [5.959, 2.256, 5.964], [4.388, 0.581, 11.142], [1.162, 3.162, 7.039], [6.44, 9.789, 6.922], [7.864, 5.506, 10.049], [0.909, 6.871, 9.846], [9.859, 5.779, 13.318], [8.837, 1.728, 7.184], [5.156, 6.067, 5.844], [8.263, 9.516, 8.74], [6.666, 4.734, 7.584], [5.213, 7.354, 9.041], [2.409, 2.002, 15.477], [4.788, 8.552, 5.297], [6.845, 0.413, 10.314], [4.845, 5.918, 9.817], [4.737, 2.256, 7.064], [0.226, 5.631, 10.671], [1.644, 3.34, 8.595], [6.424, 5.077, 5.99], [7.34, 8.963, 13.03], [4.966, 9.937, 15.076], [2.53, 2.501, 13.726], [2.378, 0.446, 15.172], [8.926, 6.031, 7.854], [8.643, 1.626, 8.792], [3.774, 10.405, 6.57], [4.73, 4.462, 10.595], [7.504, 4.54, 11.261], [4.245, 7.67, 7.801], [7.83, 5.786, 5.489], [5.227, 8.676, 9.987], [1.404, 4.589, 6.353], [0.971, 3.973, 12.42], [10.164, 4.912, 12.019], [8.938, 6.659, 6.344], [8.978, 0.225, 6.572], [0.512, 8.909, 12.275], [2.813, 1.052, 8.651], [1.118, 2.79, 16.093], [2.51, 2.375, 9.625], [1.818, 1.966, 11.066], [2.01, 8.245, 12.314], [6.203, 3.718, 10.723], [8.029, 9.513, 7.129], [8.022, 1.558, 16.092], [9.554, 1.383, 23.492], [4.307, 9.216, 22.391], [0.808, 7.777, 23.916], [6.055, 1.381, 23.493], [9.419, 0.267, 19.781], [9.554, 6.632, 23.491], [4.296, 9.412, 20.256], [2.556, 8.1, 22.099], [7.804, 9.219, 22.394], [2.556, 6.629, 23.488], [4.309, 4.098, 20.234], [0.802, 5.336, 23.858], [0.806, 3.966, 22.39], [9.397, 5.359, 19.732], [7.8, 5.339, 23.864], [2.674, 0.22, 19.781], [9.418, 9.537, 18.223], [7.806, 2.531, 23.918], [5.864, 1.458, 17.947], [6.056, 2.852, 22.103], [2.717, 9.543, 18.146], [7.807, 7.78, 23.919], [4.305, 7.777, 23.917], [7.804, 3.969, 22.392], [6.094, 6.798, 18.235], [5.807, 4.259, 13.738], [6.044, 0.295, 19.697], [7.769, 6.604, 20.025], [2.556, 2.849, 22.097], [4.303, 2.528, 23.917], [4.256, 8.084, 18.582], [7.801, 0.09, 23.867], [9.544, 0.13, 21.907], [2.152, 7.152, 18.962], [5.8, 4.149, 18.096], [0.808, 2.528, 23.916], [2.551, 0.125, 21.906], [2.69, 5.431, 19.797], [7.887, 7.996, 16.531], [4.375, 6.618, 19.993], [0.836, 3.216, 18.048], [6.059, 9.32, 18.251], [0.815, 9.765, 20.154], [7.783, 9.391, 20.25], [0.806, 9.216, 22.39], [9.554, 8.104, 22.103], [6.051, 0.129, 21.907], [0.802, 0.087, 23.86], [4.305, 3.967, 22.39], [2.552, 5.375, 21.905], [2.242, 1.882, 18.743], [0.983, 8.221, 16.273], [6.056, 6.629, 23.492], [6.05, 5.378, 21.905], [6.072, 5.412, 19.784], [0.801, 4.429, 20.107], [9.834, 7.034, 18.676], [4.306, 0.086, 23.862], [7.775, 4.116, 20.172], [6.056, 8.102, 22.103], [7.724, 1.391, 19.77], [9.543, 5.379, 21.906], [4.226, 2.719, 18.337], [7.882, 8.04, 18.557], [9.555, 2.853, 22.103], [2.556, 1.38, 23.49], [0.767, 8.432, 18.135], [4.305, 5.335, 23.861], [6.909, 5.006, 15.291], [3.726, 2.437, 16.318], [4.359, 1.421, 19.956], [5.99, 9.555, 12.327], [2.589, 5.096, 13.505], [2.865, 8.83, 15.302], [6.248, 2.37, 13.619], [5.224, 5.676, 16.559], [7.819, 2.697, 17.996], [10.486, 1.654, 13.178], [4.21, 4.872, 14.808], [6.981, 7.719, 13.941], [4.334, 0.567, 13.351], [2.168, 7.149, 13.526], [8.44, 1.713, 14.026], [7.896, 10.158, 13.994], [10.052, 1.815, 18.692], [9.546, 4.312, 17.983], [3.994, 7.469, 16.685], [2.717, 4.355, 18.101], [8.415, 6.579, 14.888], [6.765, 10.085, 16.137], [9.506, 0.024, 10.739]]}, "structure_after_r2SCAN": {"cell_angstrom": [10.5, 10.5, 29.0], "elements": "Si O O O O O O Si O Si O O Si O Si Si O O O O O O O Si O Si Si Si O Si O O Si O Si O O O Si Si O O O O O O Si Si O O O O O O Si Si O O O O O Si Si O O O O Si O Si O Si O Hf Hf O Hf Hf Hf O O Hf Hf O O Hf Hf O Hf O O O O O O O Hf O Hf Hf O O O Hf O O O O O O Hf O O Hf O O O Hf O O O Hf O O O Hf O Hf O O O O O O O Hf Hf O Hf Hf O O O O O Y Y O Y Y O O O Gd O Y O O O O O Y Gd O", "tags": "00010101010100010110011010101001110000010110100111100011001011001011111012222121222122121121212221111221221122111111122222211221112121211221211111111111111111111111", "positions_angstrom": [[4.192, 7.309, 6.203], [10.113, 2.678, 6.879], [5.676, 0.878, 5.081], [4.295, 4.589, 12.124], [7.445, 2.252, 6.587], [3.021, 9.111, 12.795], [2.158, 2.069, 6.358], [5.532, 10.052, 10.781], [2.629, 6.923, 5.976], [1.214, 2.175, 12.471], [1.363, 6.406, 8.304], [2.116, 7.292, 10.8], [7.486, 5.762, 8.538], [6.693, 7.176, 8.424], [5.198, 10.013, 5.9], [8.302, 0.309, 9.687], [8.448, 8.192, 6.337], [7.169, 5.013, 12.59], [9.006, 3.674, 11.398], [10.499, 6.681, 5.936], [5.989, 3.708, 5.213], [3.74, 3.357, 9.901], [10.282, 7.993, 9.86], [3.377, 1.341, 7.153], [8.376, 8.271, 11.757], [1.363, 6.176, 6.676], [9.78, 8.849, 11.158], [5.959, 2.256, 5.964], [4.351, 0.531, 11.135], [1.162, 3.162, 7.039], [6.44, 9.789, 6.922], [7.814, 5.503, 10.059], [0.891, 6.798, 9.808], [9.893, 5.577, 13.115], [8.837, 1.728, 7.184], [5.156, 6.067, 5.844], [8.263, 9.516, 8.74], [6.666, 4.734, 7.584], [5.213, 7.354, 9.041], [2.279, 1.636, 15.306], [4.788, 8.552, 5.297], [6.825, 0.432, 10.291], [4.854, 5.9, 9.809], [4.737, 2.256, 7.064], [0.236, 5.485, 10.509], [1.644, 3.34, 8.595], [6.424, 5.077, 5.99], [7.278, 8.703, 12.9], [4.883, 9.575, 15.034], [2.455, 2.249, 13.641], [2.228, 0.086, 14.979], [8.926, 6.031, 7.854], [8.643, 1.626, 8.792], [3.774, 10.405, 6.57], [4.73, 4.43, 10.55], [7.561, 4.4, 11.169], [4.245, 7.67, 7.801], [7.83, 5.786, 5.489], [5.222, 8.681, 9.952], [1.404, 4.589, 6.353], [1.038, 3.824, 12.305], [10.23, 4.717, 11.827], [8.938, 6.659, 6.344], [8.978, 0.225, 6.572], [0.462, 8.71, 12.256], [2.813, 1.052, 8.651], [0.982, 2.368, 15.944], [2.497, 2.35, 9.61], [1.774, 1.823, 10.979], [1.969, 8.037, 12.282], [6.198, 3.646, 10.679], [8.029, 9.513, 7.129], [7.968, 1.061, 16.006], [9.447, 0.724, 23.23], [4.199, 8.557, 22.128], [0.701, 7.118, 23.653], [5.948, 0.722, 23.23], [9.308, -0.371, 19.533], [9.447, 5.973, 23.228], [4.18, 8.804, 20.015], [2.449, 7.441, 21.836], [7.697, 8.56, 22.132], [2.449, 5.97, 23.226], [4.205, 3.473, 19.98], [0.695, 4.678, 23.595], [0.698, 3.307, 22.127], [9.293, 4.749, 19.517], [7.693, 4.68, 23.602], [2.576, -0.371, 19.519], [9.264, 8.923, 17.952], [7.699, 1.872, 23.656], [5.762, 0.926, 17.759], [5.949, 2.193, 21.84], [2.647, 8.968, 17.88], [7.7, 7.122, 23.656], [4.198, 7.119, 23.654], [7.697, 3.31, 22.13], [5.943, 6.31, 18.2], [5.817, 3.844, 13.533], [5.923, -0.297, 19.468], [7.678, 5.957, 19.8], [2.448, 2.19, 21.835], [4.196, 1.869, 23.654], [4.135, 7.472, 18.395], [7.693, -0.569, 23.604], [9.436, -0.529, 21.645], [2.078, 6.564, 18.714], [5.705, 3.661, 17.834], [0.701, 1.869, 23.654], [2.444, -0.534, 21.644], [2.582, 4.837, 19.565], [7.641, 7.2, 16.36], [4.235, 5.992, 19.816], [0.731, 2.635, 17.912], [5.976, 8.758, 18.046], [0.714, 9.138, 19.868], [7.69, 8.742, 20.028], [0.699, 8.557, 22.128], [9.447, 7.445, 21.84], [5.944, -0.53, 21.644], [0.695, -0.572, 23.597], [4.198, 3.308, 22.127], [2.445, 4.716, 21.643], [2.166, 1.27, 18.464], [0.912, 7.686, 16.096], [5.948, 5.97, 23.229], [5.942, 4.719, 21.642], [5.944, 4.807, 19.573], [0.694, 3.808, 19.888], [9.752, 6.448, 18.521], [4.199, -0.572, 23.6], [7.661, 3.492, 19.942], [5.949, 7.444, 21.841], [7.623, 0.738, 19.557], [9.436, 4.72, 21.643], [4.135, 2.178, 18.104], [7.784, 7.412, 18.372], [9.448, 2.195, 21.84], [2.448, 0.721, 23.227], [0.658, 7.831, 17.943], [4.198, 4.677, 23.599], [7.032, 4.433, 15.043], [3.645, 1.991, 16.099], [4.239, 0.813, 19.704], [6.002, 9.481, 12.264], [2.615, 4.868, 13.562], [2.811, 8.49, 15.268], [6.245, 1.966, 13.483], [5.514, 5.369, 16.3], [7.715, 2.153, 17.867], [10.405, 1.546, 13.061], [4.324, 4.435, 14.713], [6.823, 7.439, 13.741], [4.254, 0.339, 13.363], [2.128, 6.904, 13.465], [8.418, 1.34, 13.988], [7.952, 9.765, 13.931], [9.981, 1.209, 18.56], [9.448, 3.713, 17.802], [3.995, 6.966, 16.458], [2.562, 3.753, 17.92], [8.317, 6.141, 14.486], [6.742, 9.569, 16.007], [9.451, -0.082, 10.779]]}, "run_times": ["melt and quench of 2 cells with the learned potential PET-MAD, 64 runs (164 atoms): 2,762 to 4,802 s each on 4 vCPUs (AMD EPYC, Intel Xeon).", "r²SCAN relaxation in VASP, 128 runs (164 atoms): 996 to 7,577 s each on 16 vCPUs (AMD EPYC, Intel Xeon).", "HSE06 single point in VASP, 4 runs (164 atoms): 1,537 to 2,194 s each on 16 vCPUs (AMD EPYC, Intel Xeon)."]}